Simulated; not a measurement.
{"material": "amorphous Si₅₉Sr₃₃Ca₈ oxide", "nominal_atomic_percent": {"Ca": 3.09, "O": 61.39, "Si": 22.78, "Sr": 12.74}, "how_its_cells_were_made": "The learned potential PET-MAD-S 1.6 cooled 6 melts of about 101 atoms (starting temperature 3700 to 4200 K) at 82 to 92 K/ps, with its pressure corrected to DFT's, to 45% of their starting temperature, and then to 300 K in a few ps. VASP, in r²SCAN+rVV10 without spin, then relaxed each glass's atoms and volume at 0 K. Springs kept the hot anions from pairing. So fast a quench leaves more disorder than a real glass has, and the composition may really crystallise or unmix.", "cells": 6, "density": {"method": "The volume that VASP's r²SCAN+rVV10 gave after the learned potential's quench.", "known_error": "It was 4% from the measured density (root mean square) in 45 oxide glasses and dense films.", "g_per_cm3": 3.27}, "thermal_conductivity": {"method": "Calculated by the harmonic theory of Allen and Feldman, in r²SCAN+rVV10 without spin, by our plane-wave PAW DFT code. That relaxed each cell's atoms again at its volume, to 0.003 eV/Å, and found its force constants by perturbation theory, at 500 eV and Γ. They were interpolated to 4×4×4 wavevectors, with the long-ranged forces of the Born charges. A mode's diffusivity sums its couplings to the others by the heat flux, and we gave that sum's delta function a Gaussian's standard deviation of 1.2 to 1.3 meV, which is four spacings of the lower half of the modes. The modes have Bose–Einstein statistics, and the structure is frozen at every temperature. Anharmonicity, the long free paths of sound waves, any electrons' heat and a film's interfaces are left out.", "known_error": "It usually reads low, and it failed its check on films. For about 55 bulk oxide glasses at room temperature, it gave a median 0.8 of the measured value, and 0.65 to 1.1 for eight in ten. About a quarter of those were measured as diffusivities, which we multiplied by our own heat capacities. For 19 oxide and nitride films the median was 0.8 too, but that range was 0.5 to 1.6, and it predicted the changes between one laboratory's films no better than assuming none. In–Zn and In–Ga–Zn oxides read 0.45 to 0.75, and no oxide of Hf or Zr could be checked. Other temperatures are nearly unchecked, and the cold values can be much lower still, as Si₃N₄'s was at 100 K.", "numerical_tests": "In tests on three to fourteen oxide cells each, other k-points, a higher cutoff or HSE06 moved the value at 300 K by under 2%. Twice the atoms moved Al₂O₃'s by 2%, and SiO₂'s by −1 ± 8%. VASP's force constants, with our own sum, agreed within 3% in two cells.", "cautions": ["Some of these results are doubtful; see the notes after them."], "at_300_k_w_per_m_k": 0.631, "its_standard_error_over_the_cells": 0.01, "by_cell_at_300_k_w_per_m_k": {"1": 0.601, "2": 0.626, "3": 0.679, "4": 0.62, "5": 0.625, "6": 0.637}, "thermal_diffusivity_at_300_k_mm2_per_s": 0.329, "by_temperature_w_per_m_k": {"100 K": 0.375, "150 K": 0.479, "200 K": 0.548, "250 K": 0.596, "300 K": 0.631, "400 K": 0.681, "500 K": 0.712, "600 K": 0.732}, "notes_on_the_results": {"cautions": ["In cell 3, some interpolated modes away from Γ are imaginary, and are left out."]}}, "minimum_thermal_conductivity": {"method": "Cahill and Pohl's formula, for comparison, with the speeds of sound from Voigt's averages of VASP's r²SCAN+rVV10 elastic constants. For those a learned potential proposed how the ions follow a strain.", "known_error": "For about 75 oxides and nitrides, the value at 300 K was a median 1.0 times the measured one, and 0.7 to 1.6 for eight in ten. Such cells' Young's moduli average about a fifth under the measured ones, so the speeds are probably a tenth low.", "longitudinal_and_transverse_speeds_km_per_s": [5.01, 2.78], "at_300_k_w_per_m_k": 0.89, "at_high_temperature_w_per_m_k": 0.99}, "thermodynamics": {"method": "Our harmonic sums over the same r²SCAN+rVV10 modes of our DFT code, at constant volume.", "known_error": "They weren't checked against measurements. They leave out anharmonicity, expansion, the glass transition and the configurational entropy.", "heat_capacity_j_per_g_k": {"100 K": 0.255, "150 K": 0.369, "200 K": 0.458, "250 K": 0.529, "300 K": 0.586, "400 K": 0.67, "500 K": 0.725, "600 K": 0.761}, "vibrational_entropy_at_300_k_j_per_k_and_mole_of_atoms": 18.3, "zero_point_energy_mev_per_atom": 86.2}, "vibrations": {"method": "Our sums over the same harmonic r²SCAN+rVV10 modes and Allen–Feldman diffusivities of our DFT code, with the cells pooled. A participation ratio is 1 where all atoms share a mode's energy equally.", "known_error": "They weren't checked against measurements. In four cells of various glasses, VASP's wavenumbers agreed within about 5 cm⁻¹ (root mean square). So small a cell describes the lowest band poorly, and overstates a localised mode's participation ratio.", "columns": ["per cent of the modes", "their mean diffusivity in mm²/s", "per cent of the conductivity at 300 K", "their mean participation ratio at Γ", "per cent of the infrared intensity at Γ, by the Born charges of every cell"], "by_wavenumber_per_cm": {"0 to 100": [9.6, 0.629, 26.9, 0.22, 1.0], "100 to 200": [17.5, 0.442, 33.5, 0.36, 4.5], "200 to 300": [13.7, 0.281, 15.6, 0.4, 5.3], "300 to 400": [11.9, 0.204, 8.7, 0.36, 5.0], "400 to 500": [11.7, 0.23, 8.3, 0.4, 11.1], "500 to 600": [5.9, 0.161, 2.6, 0.33, 4.0], "600 to 700": [4.0, 0.11, 0.9, 0.22, 2.9], "700 to 800": [4.4, 0.109, 0.8, 0.18, 4.6], "800 to 900": [2.8, 0.045, 0.2, 0.07, 7.6], "900 to 1000": [7.7, 0.125, 0.9, 0.16, 27.6], "1000 to 1100": [8.2, 0.188, 1.2, 0.18, 20.7], "1100 to 1200": [2.5, 0.214, 0.3, 0.1, 5.9]}}, "dielectric_response": {"method": "Perturbation theory in r²SCAN+rVV10 by our DFT code, on a shifted 2×2×2 mesh, with the ions' part from the harmonic modes at Γ. One soft mode can dominate that part in a cell, so these are medians over every cell.", "known_error": "These weren't themselves checked against measurements. In 356 oxide cells both constants were a median 2% above those of a method in VASP, whose static constant erred by about 25% against measured oxides. That one was 1.6 to 1.8 times too high for five of nine films with much La or Zr, and only 0.4 to 0.6 of the four highest measured constants, those of Nb₂O₅, SrTa₂O₆, LaLuO₃ and a bismuth borate.", "electronic_dielectric_constant": 2.6, "static_dielectric_constant": 8.41, "mean_born_charges_e": {"Ca": 2.34, "O": -1.75, "Si": 3.05, "Sr": 2.43}}, "run_times": ["r²SCAN+rVV10 relaxation, perturbation theory with a field and Allen–Feldman sums in our DFT code, 6 runs (99 to 101 atoms): 463 to 571 s each on 16 vCPUs (AMD EPYC)."]}